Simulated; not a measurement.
{"formula": "CsAlTe3", "space_group": "P2_1/c", "property": "spin–orbit splittings at the band edges", "method": {"name": "r²SCAN with spin–orbit coupling", "program": "dft", "known_error": "In our tests on 11 semiconductors with no atom heavier than tellurium, r²SCAN's split-off energies were typically 5% under the measured ones (in Carrier and Wei, arXiv:cond-mat/0403409), while its gaps are usually too narrow, and its spin splittings have had only one test against measurement (Sakano et al., arXiv:1205.3005)."}, "notes": ["The bands, and so the gap, were made self-consistent with spin–orbit coupling, with no atom moved.", "The crystal has an inversion, which with time reversal keeps every level twofold, so no band's spins are split.", "Coordinates of k are in the reciprocal axes of the conventional cell.", "The remaining notes are on the crystal's structure and ground state.", "The gap in r²SCAN+rVV10 is typically 20 to 30% too narrow, by our tests."], "values": {"r²SCAN_gap_without_the_coupling_eV": 1.54, "r²SCAN_gap_with_the_coupling_eV": 1.5, "valence_top_at": "Γ", "conduction_bottom_at": "zone-boundary point k = (0.5, 0, 0)", "valence_spin_splitting_meV": 0, "valence_spin_splitting_coefficient_α_eV_Å": 0, "conduction_spin_splitting_meV": 0, "conduction_spin_splitting_coefficient_α_eV_Å": 0}, "structure": {"cell": {"a": 8.08, "b": 13.905, "c": 7.183, "beta": 103.12}, "sites": [["Cs", "4e", 0.2392, 0.0794, 0.2067], ["Al", "4e", 0.3246, 0.7263, 0.3483], ["Te", "4e", 0.044, 0.6789, 0.8547], ["Te", "4e", 0.2248, 0.5687, 0.1546], ["Te", "4e", 0.49, 0.1676, 0.8261]], "relaxed_in": "r²SCAN+rVV10", "starting_structure": "a calculated one from the Materials Project"}, "ground_state": {"method": "r²SCAN+rVV10", "program": "dft", "energy_above_hull_meV_per_atom": 8, "magnetic_order": "none"}, "notes_on_the_results": {"notes": ["Without the coupling, the conduction edge at the zone-boundary point k = (0.5, 0, 0) has three levels within 265 meV. With it, the second pair of levels there lies 204 meV higher than the first, and the third 320 meV higher. The closest fit to one threefold level has a split-off energy of 148 meV. That doesn't count as a value, since without the coupling another level lies only 13 meV beyond them, and may be among those pairs.", "Without the coupling, the valence edge isn't a threefold level that lies clear of the other bands, so it gets no split-off energy."]}, "run_times": {"this_property": ["r²SCAN single point (20 atoms, 12 k-points): 9 s on 4 vCPUs (AMD EPYC).", "r²SCAN single point (20 atoms, 48 k-points): 19 s on 16 vCPUs (AMD EPYC).", "r²SCAN single point with band energies, 3 runs (20 atoms, 12 k-points): from 11 s (bands at 14 k-points) to 32 s (bands at 81 k-points) on 16 vCPUs (AMD EPYC), summing to 69 s.", "r²SCAN+SOC single point with band energies (20 atoms, 12 k-points, with a search for the band edges over many further k-points): 49 s on 16 vCPUs (AMD EPYC).", "Together these used 37 vCPU-minutes."]}}